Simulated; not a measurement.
{"material": "amorphous Hf₈₇Zr₁₃ oxide", "family": "amorphous high-κ oxides", "design": {"base": "Hf", "second": "Zr", "second_percent": 13, "third": null, "third_percent": 0, "fourth": null, "fourth_percent": 0, "nitrogen": 0}, "nominal_atomic_percent": {"Hf": 29.0, "O": 66.67, "Zr": 4.33}, "method": "One cell of this glass, which learned potentials quenched from the melt and DFT then relaxed. One cell's values scatter about the glass's. Springs kept the hot anions from pairing. So fast a quench leaves more disorder than a real glass has, and the composition may really crystallise or unmix. VASP then calculated the cells in r²SCAN+rVV10 at one k-point, without spin. A cell counts as relaxed if no force is over 0.15 eV/Å. A learned potential proposes how the ions follow a strain or a field, and directions in which it slides are pinned. That can leave one cell's modulus a fifth too high. The moduli are Voigt's averages, an upper bound. Neighbours are counted within 1.32 times the cation's usual distance to its three nearest anions, and their means are over the cations. The mean bond length averages each kind of bond's median. The formation energy is from the elements' crystals and molecules, whose runs had their own cutoff and k-meshes, with no correction. The electrons' responses are plain r²SCAN's. The spectrum is of independent electrons on a finer mesh, with the empty bands raised by HSE06's shift. Tauc's line is fitted where α is 30,000 to 200,000 per cm, and no gap is given where it ends well below the cells' lowest transitions. The index is at 633 nm, from ε∞ in a finite field, with that spectrum's dispersion.", "check_against_measurements": {"summary": "Against measurements on dense films and bulk glasses of oxides and oxynitrides, this method's mean error, and its root-mean-square error in a change, were: density 1% low and 5% (45 cases); Young's modulus 18% low and 21% (29 cases); index 1% high and 3% (34 cases); dielectric constant κ 3% low and 37% (76 cases); Tauc gap 13% low and 23% (31 cases, and 1 with no value). Over amorphous materials of all sorts, they were 1% high and 2% for 50 bond lengths, and 1% high and 13% for 53 coordination numbers. No formation energy or thermal conductivity was compared.", "properties": {"density": {"bar": "met", "least_change_taken_as_resolved": "12%"}, "Young's modulus": {"bar": "missed, with an error in a change of 21% (23% among films), against a bar of 11% and 64% for predicting no change", "least_change_taken_as_resolved": "26%"}, "refractive index": {"bar": "missed, with an error in a change of 4.1% among films, against a bar of 3.5% and 19% for predicting no change", "least_change_taken_as_resolved": "7%"}, "dielectric constant κ": {"bar": "missed, with an error in a change of 37% (45% among films), against a bar of 15% and 90% for predicting no change", "least_change_taken_as_resolved": "57%"}, "Tauc gap": {"bar": "missed, with an error in a change of 23%, against a bar of 9% and 39% for predicting no change", "least_change_taken_as_resolved": "26%"}, "mean bond length": {"bar": "missed, with an error in a change of 2.7% among films, against a bar of 2% and 22% for predicting no change", "least_change_taken_as_resolved": "4%"}, "mean coordination number": {"bar": "missed, with an error in a change of 13% (15% among films), against a bar of 10% and 69% for predicting no change", "least_change_taken_as_resolved": "17%"}}}, "atoms_in_the_cell": {"Hf": 29, "O": 66, "Zr": 4}, "density_g_per_cm3": 9.078, "youngs_modulus_gpa": 156.922, "mean_coordination": 6.576, "mean_bond_length_angstrom": 2.116, "formation_energy_ev_per_atom": -3.726, "bulk_modulus_gpa": 149.636, "shear_modulus_gpa": 59.206, "failures": [], "structure_from_the_learned_potential": {"cubic_cell_side_angstrom": 10.677, "positions_angstrom": {"Hf": [[0.932, 2.011, 3.887], [4.162, 3.22, 3.189], [7.206, 5.069, 1.15], [9.614, 0.206, 9.404], [3.987, 2.617, 6.309], [8.822, 8.444, 7.081], [5.674, 6.16, 3.736], [10.067, 4.963, 5.894], [9.279, 7.428, 0.191], [3.122, 6.614, 2.274], [8.548, 8.023, 3.666], [7.308, 3.043, 4.17], [6.613, 8.703, 9.569], [3.571, 9.599, 3.899], [4.537, 6.235, 10.132], [10.403, 4.85, 2.69], [1.271, 3.016, 8.434], [0.442, 9.567, 2.688], [2.156, 8.647, 9.737], [1.932, 0.795, 0.756], [9.194, 2.008, 1.503], [4.01, 3.186, 10.503], [6.618, 5.703, 6.813], [3.068, 5.534, 7.182], [4.79, 8.299, 7.084], [9.289, 1.839, 6.683], [4.076, 0.444, 8.75], [1.555, 5.587, 10.412], [6.627, 10.483, 4.582]], "O": [[2.847, 2.355, 4.465], [10.202, 0.694, 2.859], [7.615, 1.269, 5.492], [5.71, 7.099, 5.514], [4.974, 2.276, 8.161], [8.74, 8.89, 9.316], [3.295, 10.294, 10.466], [9.261, 5.645, 1.047], [1.148, 9.55, 0.813], [3.067, 4.401, 9.096], [0.224, 1.359, 8.131], [7.95, 3.295, 0.243], [4.922, 9.746, 5.508], [9.552, 8.423, 1.873], [5.737, 10.097, 8.264], [4.952, 6.19, 7.994], [8.601, 3.803, 2.662], [5.457, 1.586, 10.582], [5.351, 2.402, 4.673], [10.27, 3.621, 7.373], [4.61, 4.498, 6.304], [5.695, 4.414, 10.263], [3.18, 7.345, 6.145], [7.237, 4.125, 7.853], [2.834, 1.09, 7.217], [1.215, 5.859, 1.808], [10.047, 6.283, 4.147], [8.314, 1.585, 8.523], [0.24, 8.371, 6.872], [3.283, 4.87, 0.788], [5.989, 4.002, 2.593], [6.885, 7.789, 7.672], [0.701, 9.83, 8.999], [2.101, 0.249, 2.841], [8.246, 0.502, 0.369], [5.051, 0.115, 3.084], [2.584, 1.911, 9.761], [3.006, 7.407, 0.493], [2.292, 3.634, 6.816], [7.813, 8.945, 5.412], [10.299, 8.813, 4.364], [8.886, 3.363, 5.348], [7.467, 1.508, 2.745], [8.73, 6.367, 6.598], [2.535, 6.711, 8.894], [0.484, 4.101, 9.88], [1.966, 8.119, 3.263], [7.322, 6.802, 10.41], [0.374, 2.948, 2.067], [2.076, 9.651, 5.324], [0.377, 7.236, 10.062], [3.768, 5.152, 3.6], [4.431, 7.864, 3.332], [9.403, 10.39, 7.218], [5.257, 6.281, 1.442], [3.059, 9.396, 7.955], [0.018, 1.258, 0.132], [6.183, 9.281, 0.677], [0.244, 1.188, 5.569], [3.36, 2.3, 1.578], [0.507, 3.941, 4.378], [1.137, 5.878, 6.326], [4.736, 8.093, 9.402], [7.445, 6.524, 2.839], [7.421, 9.558, 3.021], [6.808, 4.892, 4.937]], "Zr": [[6.367, 0.339, 1.414], [6.882, 2.803, 9.214], [1.117, 10.397, 7.011], [1.214, 7.652, 5.291]]}}, "structure_relaxed_by_dft": {"cubic_cell_side_angstrom": 10.646, "positions_angstrom": {"Hf": [[0.918, 1.996, 3.891], [4.177, 3.12, 3.172], [7.215, 4.94, 1.237], [9.605, 0.184, 9.381], [3.957, 2.643, 6.295], [8.805, 8.421, 7.03], [5.646, 6.089, 3.791], [10.034, 4.939, 5.847], [9.195, 7.374, 0.159], [3.142, 6.572, 2.255], [8.491, 7.994, 3.629], [7.303, 3.004, 4.206], [6.607, 8.889, 9.456], [3.552, 9.558, 3.886], [4.883, 6.39, 10.253], [10.404, 4.815, 2.642], [1.223, 3.059, 8.418], [0.429, 9.521, 2.658], [2.17, 8.628, 9.718], [1.926, 0.833, 0.757], [9.152, 1.937, 1.528], [3.999, 3.242, 10.382], [6.586, 5.684, 6.846], [3.042, 5.538, 7.184], [4.762, 8.29, 7.044], [9.269, 1.823, 6.683], [4.035, 0.494, 8.749], [1.639, 5.609, 10.322], [6.602, 10.488, 4.544]], "O": [[2.845, 2.333, 4.451], [10.128, 0.664, 2.896], [7.607, 1.254, 5.522], [5.713, 7.069, 5.539], [4.874, 2.397, 8.224], [8.729, 8.829, 9.271], [3.29, 10.292, 10.452], [9.189, 5.609, 1.033], [1.158, 9.541, 0.804], [2.912, 4.363, 9.017], [0.229, 1.353, 8.127], [7.936, 3.209, 0.271], [4.911, 9.722, 5.471], [9.486, 8.39, 1.825], [5.748, 10.23, 8.197], [4.948, 6.131, 8.058], [8.586, 3.752, 2.653], [5.425, 1.568, 10.535], [5.354, 2.331, 4.713], [10.208, 3.625, 7.358], [4.594, 4.532, 6.26], [5.745, 4.394, 10.274], [3.184, 7.329, 6.118], [7.227, 4.047, 7.795], [2.846, 1.107, 7.169], [1.274, 5.791, 1.778], [10.006, 6.24, 4.103], [8.302, 1.558, 8.525], [0.241, 8.353, 6.828], [3.395, 4.947, 0.683], [6.005, 3.918, 2.635], [6.856, 7.835, 7.655], [0.705, 9.787, 8.965], [2.06, 0.28, 2.838], [8.181, 0.42, 0.358], [4.971, 0.157, 3.048], [2.541, 1.911, 9.719], [3.145, 7.413, 0.47], [2.259, 3.64, 6.765], [7.791, 8.949, 5.367], [10.248, 8.755, 4.327], [8.96, 3.29, 5.261], [7.412, 1.445, 2.79], [8.7, 6.345, 6.599], [2.415, 6.766, 8.773], [0.452, 4.16, 9.873], [1.955, 8.094, 3.216], [7.112, 6.799, 10.367], [0.37, 2.893, 2.051], [2.071, 9.619, 5.287], [0.381, 7.253, 10.163], [3.761, 5.06, 3.544], [4.411, 7.807, 3.38], [9.372, 10.357, 7.21], [5.307, 6.232, 1.606], [3.054, 9.41, 7.929], [10.635, 1.247, 0.147], [6.032, 9.224, 0.633], [0.263, 1.172, 5.578], [3.354, 2.346, 1.514], [0.558, 3.951, 4.334], [1.124, 5.864, 6.281], [4.757, 8.16, 9.271], [7.444, 6.433, 2.904], [7.309, 9.492, 2.969], [6.815, 4.835, 4.981]], "Zr": [[6.302, 0.291, 1.413], [6.863, 2.764, 9.204], [1.136, 10.371, 6.996], [1.208, 7.624, 5.255]]}}, "run_times": ["melt and quench on the learned potential PET-MAD-S 1.6 (with VASP's single points, to correct its pressure), 6 runs (99 to 102 atoms): 4,209 to 8,141 s each on 4 vCPUs (AMD EPYC, Intel Xeon).", "r²SCAN+rVV10 relaxation in VASP, 6 runs (99 to 102 atoms): 254 to 940 s each on 16 vCPUs (AMD EPYC, Intel Xeon).", "r²SCAN response to a field in VASP, 4 runs (99 to 102 atoms): 921 to 1,186 s each on 16 vCPUs (AMD EPYC, Intel Xeon).", "r²SCAN+rVV10 force constants in VASP, 4 runs (99 to 102 atoms): 488 to 1,059 s each on 16 vCPUs (AMD EPYC, Intel Xeon).", "r²SCAN+rVV10 elastic constants in VASP, 6 runs (99 to 102 atoms): 824 to 1,616 s each on 16 vCPUs (AMD EPYC, Intel Xeon).", "HSE06 levels in VASP, 4 runs (99 to 102 atoms): 226 to 343 s each on 16 vCPUs (AMD EPYC).", "r²SCAN optical spectrum in VASP, 4 runs (99 to 102 atoms): 617 to 1,105 s each on 16 vCPUs (AMD EPYC, Intel Xeon)."]}